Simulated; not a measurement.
{"formula": "Cr2GaC", "space_group": "P6_3/mmc", "property": "relaxed structure and ground state", "method": {"name": "r²SCANh", "program": "dft", "in_general": "The crystal is relaxed with density functional theory in a plane-wave PAW code, using r²SCANh, a hybrid of r²SCAN with a tenth of exact exchange, with spin. DFT starts from a learned potential's guess (PET-MAD or PET-OMat) where that lies near the starting structure, and from the starting structure too where the guess goes far. A few collinear magnetic orders are tried wherever a moment survives, and the relaxation keeps the starting symmetry unless such an order lowers it. All this is at 0 K, for perfectly ordered crystals, without zero-point energy, spin–orbit coupling, a Hubbard U or long-range dispersion forces. Here r²SCAN relaxes each crystal first and searches its magnetic orders. r²SCANh then relaxes it again on a coarser k-mesh, and its energy is corrected to the usual mesh by the change that r²SCAN shows between the two. That leaves an error of about 2 meV per atom in an insulator, and up to 20 in a metal. Where both functionals give a crystal no moments and a gap of over 0.15 eV, and r²SCAN shows that the coarser mesh displaces its structure, that is corrected in the same way.", "caveats": ["In a magnetic alloy or element, r²SCANh has several states of the d orbitals, and one of lower symmetry may lie below this one. In our tests in HSE06 one did in four of eight such metals, by 0.04 to 0.21 eV per atom. Opposed spins can themselves lower the symmetry and reach such a state, so the difference between the two orders may be off by as much."]}, "notes": ["In a magnetic alloy or element, r²SCANh has several states of the d orbitals, and one of lower symmetry may lie below this one. In our tests in HSE06 one did in four of eight such metals, by 0.04 to 0.21 eV per atom. Opposed spins can themselves lower the symmetry and reach such a state, so the difference between the two orders may be off by as much.", "r²SCANh began from r²SCAN's result, and ran on a coarser k-mesh. Its energy is corrected to the usual mesh by the change that r²SCAN shows between the two, which in a metal leaves it uncertain by 5 to 20 meV per atom."], "values": {"volume_Å3_per_atom": 12.07, "density_g_per_cm3": 6.39, "formation_energy_eV_per_atom": -0.038, "band_gap_eV": 0.0, "magnetic_order": "antiferromagnetic", "net_spin_moment_μB_per_formula_unit": 0.0, "largest_atomic_spin_moment_μB": 2.16}, "structure": {"cell": {"a": 2.971, "c": 12.63}, "sites": [["Cr", "4f", "1/3", "2/3", 0.5841], ["Ga", "2c", "1/3", "2/3", 0.25], ["C", "2a", 0, 0, 0]], "relaxed_in": "r²SCANh", "starting_structure": "a calculated one from the Materials Project", "before_relaxation": {"space_group": "P6_3/mmc", "cell": {"a": 2.843, "c": 12.421}, "sites": [["Cr", "4f", "1/3", "2/3", 0.5855], ["Ga", "2c", "1/3", "2/3", 0.25], ["C", "2a", 0, 0, 0]]}}, "notes_on_the_results": {"notes": ["Relaxed Cr₂GaC: space group P6_3/mmc, 8 atoms in the primitive cell, 12.07 Å³ per atom, 6.39 g/cm³", "Neighbours: Cr has 3 C at 2.02 Å, 3 Ga at 2.71 Å and 9 Cr (3 at 2.73 and 6 at 2.97 Å). Ga has 6 Cr at 2.71 Å and 6 Ga at 2.97 Å [anticuboctahedron]. C has 6 Cr at 2.02 Å [CCr₆ octahedron, angles 85 to 95°].", "Formation energy: −0.038 eV per atom, from antiferromagnetic bcc Cr (space group Im-3m), α-Ga (space group Cmce) and graphite (space group P6_3/mmc).", "Magnetism: antiferromagnetic, with no net moment. Spins are opposed in all of the Cr–Cr pairs at 2.73 Å and in none at 2.97 Å. The spins form (001) layers 2.1 to 4.2 Å apart, two up and two down. The moments within atomic spheres, whose radii are about 0.4 of each atom's shortest bond and so grow with it, are Cr ±2.16, Ga ±0.14 μB. r²SCAN searched the magnetic orders from 15 collinear starts, and its best with opposed spins was then relaxed in r²SCANh, as were parallel spins. In r²SCANh it lies 132 meV per Cr below them, give or take 40 on these k-meshes. In r²SCAN itself, the best order with opposed spins lies 102 meV per Cr below parallel spins.", "r²SCAN had relaxed the crystal to 11.86 Å³ per atom.", "Band gap (r²SCANh): none, so it is a metal."]}, "run_times": {"this_calculation": ["r²SCAN single point, 24 runs: from 4 s (8 atoms, 432 k-points, spin-polarised, light settings) to 68 s (8 atoms, 1,156 k-points, spin-polarised) on 4 vCPUs, summing to 6.8 min.", "r²SCAN relaxation, 6 runs (spin-polarised): from 26 s (8 atoms, 507 k-points, 6 steps) to 66 s (16 atoms, 216 k-points, 7 steps) on 4 vCPUs, summing to 3.9 min.", "r²SCAN relaxation, 2 runs (spin-polarised): 10 s (8 atoms, 507 k-points, 5 steps) and 21 s (16 atoms, 180 k-points, 9 steps) on 16 vCPUs (AMD EPYC).", "r²SCAN relaxation, with its SCF unconverged (8 atoms, 507 k-points, spin-polarised): 2.5 min on 4 vCPUs (Intel Xeon 6975P-C).", "r²SCAN relaxation (8 atoms, 507 k-points, spin-polarised, 6 steps): 2.2 min on 16 vCPUs (AMD EPYC).", "r²SCANh single point, 6 runs (8 atoms, 162 k-points, spin-polarised): 60 s to 4.3 min each on 16 vCPUs (AMD EPYC), summing to 14 min.", "r²SCANh relaxation, 2 runs (8 atoms, 162 k-points, spin-polarised): 3.7 min (5 steps) and 5.9 min (8 steps) on 16 vCPUs (AMD EPYC).", "Together these used 8.0 vCPU-hours."]}}